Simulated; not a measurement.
{"formula": "SrCaFeNbO6", "space_group": "F-43m", "property": "altermagnetism and spin splitting", "method": {"name": "r²SCAN+U (U = 2.5 eV on Fe)", "program": "dft", "known_error": "Its classing of a given order agreed with a second analysis for all 137 antiferromagnets in our tests, so it is as sure as the calculated order and structure."}, "notes": ["In the calculated order, spins are opposed in half of the Fe–Fe pairs at 5.59 Å and in all at 7.91 Å. The real crystal's pattern can be another.", "The remaining notes are on the crystal's structure and ground state.", "In our tests on oxides, the gap in r²SCAN with a U missed measured ones by 0.5 eV on average, and was about as often too wide as too narrow.", "r²SCAN+U can choose the wrong magnetic order, or give one to a crystal that really has none."], "values": {"is_altermagnet": false, "largest_spin_moment_within_a_sphere_μB": 4.0}, "structure": {"cell": {"a": 7.909}, "sites": [["Sr", "4a", 0, 0, 0], ["Ca", "4b", 0.5, 0.5, 0.5], ["Fe", "4c", 0.25, 0.25, 0.25], ["Nb", "4d", 0.75, 0.75, 0.75], ["O", "24g", 0.5013, 0.25, 0.25]], "relaxed_in": "r²SCAN+U (U = 2.5 eV on Fe)", "starting_structure": "a calculated one from the Materials Project"}, "ground_state": {"method": "r²SCAN+U", "program": "dft", "energy_above_hull_meV_per_atom": 59, "magnetic_order": "antiferromagnetic"}, "notes_on_the_results": {"notes": ["It isn't an altermagnet, since a translation takes one spin's atoms to the other's, which makes the two spins' bands the same at every k-point. None of the orders that were searched is one."]}}